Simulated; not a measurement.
{"formula": "K2C2", "space_group": "I4_1/acd", "property": "refractive index and optical absorption", "method": {"name": "r²SCAN by independent particles, moved to HSE06's gap, without excitons, local fields, phonons or spin–orbit coupling", "program": "dft", "known_error": "In our tests on 54 crystals with direct gaps over 1.2 eV, it missed the refractive index measured below the gap by 3% on average, while Abbe numbers were about a quarter too high, and absorption near the edge was often only half the measured."}, "notes": ["Coordinates of k are in the reciprocal axes of the conventional cell.", "The remaining notes are on the crystal's structure and ground state.", "The gap in r²SCAN is typically 20 to 30% too narrow, by our tests."], "values": {"refractive_index_at_long_wavelengths": 1.58, "electronic_permittivity": 2.49, "refractive_index_at_589_nm": 1.61, "refractive_index_at_589_nm_by_polarisation": {"across c": 1.64, "along c": 1.54}, "birefringence_at_long_wavelengths": 0.084, "birefringence_at_589_nm": 0.095, "abbe_number": 28, "onset_of_direct_absorption_at_1_per_μm_eV": 4.89, "onset_above_band_gap_eV": 0.37, "onset_of_direct_absorption_at_10_per_μm_eV": 5.45, "direct_absorption_at_589_nm_per_μm": 0, "efficiency_of_an_ideal_solar_cell_0.5_μm_thick_by_direct_absorption_percent": 0.0}, "structure": {"origin_choice": 2, "cell": {"a": 7.609, "c": 14.548}, "sites": [["K", "16e", 0.1914, 0, 0.25], ["C", "16f", 0.0584, 0.3084, 0.125]], "relaxed_in": "r²SCAN", "starting_structure": "a calculated one from the Materials Project"}, "ground_state": {"method": "r²SCAN", "program": "dft", "energy_above_hull_meV_per_atom": 164, "magnetic_order": "none"}, "notes_on_the_results": {"notes": ["Every transition is moved up by 1.00 eV, which makes the least direct gap 4.54 eV, as in HSE06. The band gap in HSE06 is 4.52 eV, and without phonons nothing is absorbed between the two.", "The transition across r²SCAN's least direct gap, at the zone-boundary point k = (0, 0, 1), is forbidden or nearly so: its Kane energy 2|p|²/m is under 0.01 eV. The first transition at that point whose mean Kane energy is 1 eV or more lies 0.71 eV higher.", "Direct absorption that is under 1 per μm, but can still matter in a thick piece, begins at the least direct gap of 4.54 eV.", "Some polarisation reaches 1 per μm at 4.80 eV, and at 5.28 eV all of them do, a spread of 0.48 eV. By axis, it is first reached at 4.80 eV across c and 5.28 eV along c.", "Up to 12 eV, the mean ε₂, smoothed by 0.1 eV, has peaks of 3.5 at 6.9 eV, 2.7 at 7.7 eV, 3.0 at 8.9 eV and 1.7 at 11.4 eV.", "The onsets share the error of HSE06's gap. In our tests on crystals other than halides to which it gave 4 to 6 eV, HSE06 missed 14 measured band gaps by 0.4 eV on average, nearly always too narrow, and 28 edges of absorption by as much, either way."]}, "run_times": {"this_property": ["HSE06 single point with band energies (16 atoms, 16 k-points, bands at 3 k-points): 11 s on 16 vCPUs (AMD EPYC).", "r²SCAN single point with independent-particle optics (16 atoms, 36 k-points, 18-point k-mesh for the optics, 128 bands, k·p interpolation between the k-points): 41 s on 4 vCPUs (AMD EPYC).", "r²SCAN single point with independent-particle optics (16 atoms, 36 k-points, 1 k-point for the optics, 38 empty bands): 13 s on 4 vCPUs (AMD EPYC).", "Together these used 6.5 vCPU-minutes."]}}